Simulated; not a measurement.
{"property": "capture of carriers at a defect's level", "host": "bixbyite In₂O₃", "formula": "In2O3", "space_group": "Ia-3", "defect": "Si on a site of In next to Si on a site of In", "symbol": "Si_In–Si_In", "level": "(+3/+2)", "lies_on": "site 2 of In's 2 kinds (6 O at a mean 2.19 Å in the crystal) and site 2 of In's 2 kinds (6 O at a mean 2.19 Å in the crystal)", "series": ["Capture at the levels of Si_In–Si_In in bixbyite In₂O₃", "Capture at the (+3/+2) level of Si_In in bixbyite In₂O₃, alone and with a neighbouring defect"], "method": "Every value is calculated by DFT, and not measured, in our plane-wave PAW DFT code. Each is under its method's name: the screened hybrid HSE06; DD-r²SCAN, which is r²SCAN with a share of 1/ε∞ = 0.232 of unscreened exact exchange; the middle-range hybrid HISS; or plain r²SCAN, whose gap is too narrow. The cell has 160 sites, on r²SCAN's lattice, with one mean-value k-point and smooth cutoffs centred on 510 eV (HSE06 and HISS) and 540 eV (DD-r²SCAN and r²SCAN). Each charge's start came from a search of many sites, shapes and spins in r²SCAN and HSE06, on an earlier build. HSE06 relaxed those starts. To find two states that a downhill path joins, one charge's structure is then given the other charge and relaxed. Each method relaxed both states at those spins, and followed each along the line through the minima, with closed shells kept unpolarised. Lower electronic states were searched for at both minima's structures, and not at the other points. The points take a looser SCF tolerance than the default, which moved a test's energy by under 0.2 meV. Where the carrier leaves its orbital on the defect, the difference of the two curves is extended as a straight line. Levels have Kumagai and Oba's correction (Phys. Rev. B 89, 195205), and count from that method's own band edges. The ions beyond the cell are added, as a second vibration that a point charge displaces, to the relaxation energies, Huang–Rhys factors, light, barriers and cross-sections. Cross-sections follow Alkauskas, Yan and Van de Walle (Phys. Rev. B 90, 075202), on each method's anharmonic curves. All take HSE06's electron–phonon coupling with the bands within 26 meV of the edge, uncorrected for the cell's charge, and a point charge's Sommerfeld factor at HSE06's harmonic mean mass. That analysis is by our own code. There is no spin–orbit coupling, dispersion term, vibrational entropy or narrowing of the gap by vibrations.", "lab_check": {"result": "This kind missed most of the marks that were set before it was compared with measurements. Only its levels passed. The figures are HSE06's, mostly for Si, Ge and GaN, and no gate oxide or silicon nitride was checked.", "levels": "Passed in HSE06 and DD-r²SCAN, and missed in the other two. 55 of 57 were found, and missed by 0.13 eV on average (10% of the gap), and by up to 0.67. DD-r²SCAN's missed by 0.13, HISS's by 0.18 and r²SCAN's by 0.28. Differences within a host missed by 0.14 eV, which is 90% of their mean size, though those over 0.2 eV had the right sign in 93% of pairs. The only three in oxides (Ga₂O₃ and ZnO) were all about 0.4 eV too shallow (34 to 71% of their depth). HSE06's gaps of GaN and AlN are 8% too narrow, and the other hybrids' 5 to 16% too wide. Oxides' gaps may be further off.", "relaxation_energies": "Missed. 20 were too large by 0.17 eV on average (53% of the measured mean), as an offset and not a factor, and the other hybrids' were larger still. In GaN about 0.07 eV of that comes from how the measured ones are defined. Changes within a host were good to 28%, and those over 0.1 eV had the right sign in 96% of pairs. Ten phonon energies were 37% too low, largely as they leave out the ions beyond the cell.", "light": "Missed. All 16 energies were too low, by 0.45 eV on average (17%; DD-r²SCAN's missed by 12% and HISS's by 11%) and by up to 1.3 in ZnO, though changes over 0.2 eV within a host all had the right sign. Ten widths in GaN were within 11% on average, but their order was unreliable.", "cross_sections": "Missed badly. 30 of 44 got a value. The 16 that release under three times their relaxation energy were off by a median factor of 10, and by up to 10⁵. The other 14 were off by a median factor of about 6,000, and by up to 10¹⁰ or more, nearly all too low, as were all 7 at attractive centres.", "barriers": "Missed. The cross-sections' own had a value for only 11, which missed by 0.02 eV on average, or as much as their size. Of the 16 classical barriers on the curves, 8 were under 0.1 eV, and the rest were 0.12 to 2.3 eV. So a high barrier or a small cross-section here doesn't show that the real capture is slow."}, "known_error": "A random sample, of 69 levels of 25 defects, was repeated in HSE06 in a cell about twice as large, at one k-point. In gaps over 2 eV the levels moved by 0.3% of the gap on average, the relaxation energies by 1.5% of their mean and the barriers by 5% of theirs. In narrower gaps those were 1.3%, 7% and 27%, the last mostly in a few cases. Cross-sections typically moved under twofold, but at worst by over 10⁵ (in Ge). By the later, fuller set of those repeats, about one in nine distances between the minima, and one in seven Huang–Rhys factors, moved by 10% or more. Searching 26 crossings in all coordinates changed their barriers by about 20% of their mean, and lowered 5 by over 0.1 eV. In a small cell, VASP's HSE06 repeated 172 sums of the two relaxation energies to 0.3% of their mean in the wider gaps, and to 0.5% in the narrower. In one more it ended in another electronic state, and was 55% higher. A barrier that rests on an extended curve is rough. Searching 61 defects again, with three times the random moves, found a lower state at 7 of their 183 stable charges (4%).", "definitions": "Q is the mass-weighted distance along the straight line from the higher charge's minimum (x = 0) to the lower's (x = 1). A charge's relaxation energy is its energy at the other's structure above its own minimum. Its phonon energy is from the cell's curvature along Q about that minimum, and its Huang–Rhys factor counts the phonons in its relaxation. A barrier on the curves is the least classical energy at which the two states meet, with the carrier at its band's edge. Tunnelling or a crossing off the line can make a real activation energy far lower, and a repulsive centre's field adds to it. Marcus's is (released − λ)²/4λ, for the mean relaxation energy λ, where the two are within twofold. A capture is inverted if it releases more than the final charge's relaxation energy. Light's energies are vertical ones, between the level and that band's edge. They're given where they lie in the gap and both charges keep the carrier on the defect, and don't show that it glows. A width is at half height, for a Gaussian. It takes one vibration along the line for all those in the cell, and so is narrower than they would give wherever soft and stiff ones both take part. A cross-section is for direct capture by many phonons alone, into one final structure, and is the coefficient over √(3kT/m), with the density-of-states mass. It leaves out capture through excited or hydrogen-like states, other vibrations, Auger capture and light, so a real one can be far larger. The carrier is taken to be in its band, though many oxides trap holes by themselves. A host's atom between the sites, with an empty site beside it, has sometimes just swung aside by about 1 Å, with its bonds whole. A small v is a vacancy.", "notes_with_values_in_HSE06_unless_they_name_another_method": ["In this host HSE06 traps a hole with no defect, about 0.12 eV from its band's edge. So a defect binds one only by as much as its level is deeper than that.", "Some of these results are doubtful; see the notes after them."], "band_gap_eV": {"HSE06": 2.6, "DD-r²SCAN": 3.52, "HISS": 3.55, "r²SCAN": 1.67}, "level_above_valence_band_eV": {"HSE06": 0.3, "DD-r²SCAN": 0.85, "HISS": 0.78, "r²SCAN": -0.29}, "distance_between_the_minima_u½Å": {"HSE06": 3.25, "DD-r²SCAN": 3.3, "HISS": 3.45, "r²SCAN": 2.93}, "longest_move_of_an_atom_Å": {"HSE06": 0.2, "DD-r²SCAN": 0.18, "HISS": 0.18, "r²SCAN": 0.25}, "part_of_each_relaxation_energy_from_ions_beyond_the_cell_eV": 0.22, "states": [{"charge": 3, "net_spin_μB": 1, "structure_in_HSE06": "One Si lies 0.34 Å from a 6-fold site of In, with 4 O at 1.64 to 1.68 Å. One Si lies 0.35 Å from a 6-fold site of In, with 4 O at 1.67 to 1.69 Å. Those two atoms are 3.65 Å apart.", "relaxation_is_a_rough_one_from_an_extended_curve_in": "HSE06 and r²SCAN", "relaxation_energy_eV": {"HSE06": 1.0, "DD-r²SCAN": 1.11, "HISS": 1.23, "r²SCAN": 0.65}, "phonon_energy_meV": {"HSE06": 26, "DD-r²SCAN": 26, "HISS": 26, "r²SCAN": 24}, "Huang_Rhys_factor": {"HSE06": 33.0, "DD-r²SCAN": 37.0, "HISS": 41.0, "r²SCAN": 21.0}}, {"charge": 2, "net_spin_μB": 0, "structure_in_HSE06": "One Si lies 0.37 Å from a 6-fold site of In, with 4 O at 1.65 to 1.68 Å. One Si lies 0.37 Å from a 6-fold site of In, with 4 O at 1.66 to 1.69 Å. Those two atoms are 3.65 Å apart.", "relaxation_energy_eV": {"HSE06": 1.23, "DD-r²SCAN": 1.24, "HISS": 1.32, "r²SCAN": 1.07}, "phonon_energy_meV": {"HSE06": 28, "DD-r²SCAN": 29, "HISS": 29, "r²SCAN": 28}, "Huang_Rhys_factor": {"HSE06": 38.0, "DD-r²SCAN": 38.0, "HISS": 41.0, "r²SCAN": 33.0}}], "electron_capture": {"reaction": "Si_In–Si_In(+3) + e⁻ → Si_In–Si_In(+2)", "centre": "attractive", "energy_released_eV": {"HSE06": 2.31, "DD-r²SCAN": 2.67, "HISS": 2.77, "r²SCAN": 1.96}, "barrier_rests_on_an_extended_curve_in": "HSE06", "Marcus's_barrier_eV": {"HSE06": 0.32, "DD-r²SCAN": 0.47, "HISS": 0.44, "r²SCAN": 0.35}, "emitted_light_eV": {"HSE06": 1.08, "DD-r²SCAN": 1.43, "HISS": 1.44, "r²SCAN": 0.88}, "its_width_at_0_K_eV": {"HSE06": 0.5, "DD-r²SCAN": 0.49, "HISS": 0.5, "r²SCAN": 0.5}, "doubts_on_the_cross_section": "An attractive centre often captures much faster through its hydrogen-like states.", "direct_multiphonon_cross_section_at_300_K_cm²": {"HSE06": 5.1e-18, "DD-r²SCAN": 4.9e-20, "HISS": 6.1e-20, "r²SCAN": 2.5e-17}, "its_range_among_the_hybrids_in_decades": 2.0, "in_HSE06": {"coupling_eV_per_u½Å": 0.0091, "coupling_taken_at": "Si_In–Si_In(+3)", "Sommerfeld_factor_at_300_K": 22.0, "coefficient_at_300_K_cm³_per_s": 1.3e-10, "cross_section_cm²": {"150 K": 8.7e-19, "450 K": 1.6e-17}, "its_activation_energy_near_300_K_eV": 0.08}}, "hole_capture": {"reaction": "Si_In–Si_In(+2) + h⁺ → Si_In–Si_In(+3)", "centre": "repulsive", "energy_released_eV": {"HSE06": 0.3, "DD-r²SCAN": 0.85, "HISS": 0.78, "r²SCAN": -0.29}, "barrier_on_the_curves_eV": {"DD-r²SCAN": 0.02, "HISS": 0.05}, "Marcus's_barrier_eV": {"HSE06": 0.15, "DD-r²SCAN": 0.02, "HISS": 0.05, "r²SCAN": 0.38}, "absorbed_light_that_frees_the_carrier_eV": {"HSE06": 1.52, "DD-r²SCAN": 2.09, "HISS": 2.1, "r²SCAN": 0.79}, "doubts_on_the_cross_section": "A point charge overstates the repulsion of so heavy or weakly screened a carrier.", "direct_multiphonon_cross_section_at_300_K_cm²": {"HSE06": "under 1e-24", "DD-r²SCAN": "under 1e-24", "HISS": "under 1e-24", "r²SCAN": "under 1e-24"}, "in_HSE06": {"coupling_eV_per_u½Å": 0.0059, "coupling_taken_at": "Si_In–Si_In(+3)", "Sommerfeld_factor_at_300_K": 2.3e-10}}, "agreement_between_methods": {"the_level_lies": {"in the gap's lower half": "HSE06, DD-r²SCAN and HISS", "outside the gap": "r²SCAN"}, "the_lower_barrier_on_the_curves_is": {"the hole's": "HSE06, DD-r²SCAN and HISS", "the electron's": "r²SCAN"}, "the_electron's_capture_is": {"inverted": "HSE06, DD-r²SCAN, HISS and r²SCAN"}, "the_hole's_capture_is": {"not inverted": "HSE06, DD-r²SCAN, HISS and r²SCAN"}, "range_of_λ_among_the_hybrids_as_percent_of_its_mean": 13}, "atoms_in_HSE06": {"orbital_that_takes_the_carrier": "By Löwdin's projections at x = 0.5 and one k-point, which can make like atoms differ, it has 67% on O10 (mostly p) and 14% on O11 (mostly p), and 6% on the half of the atoms that is furthest from the defect.", "bonds_and_near_distances_that_change_most_Å_from_+3_to_+2": ["O10–O11 2.46 → 2.81", "In4–O4 2.728 → 2.520", "In3–O4 2.424 → 2.590", "O10–In1 2.262 → 2.109", "O11–In5 2.329 → 2.187", "In3–O10 2.211 → 2.073", "In2–O6 2.379 → 2.499"], "columns": "atom | place at x = 0, in Å from the defect's middle | move to x = 1, in Å | moments at x = 0 and 1, in μB | Bader charges likewise", "nearest_atoms": ["Si1 | 0.01 -1.29 1.29 | 0.03 0.04 0.00 | 0.00 0.00 | 3.28 3.27", "Si2 | -0.01 1.29 -1.29 | 0.01 0.02 -0.02 | 0.00 0.00 | 3.27 3.27", "O1 | 1.21 -0.48 0.52 | 0.02 0.04 -0.04 | 0.00 0.00 | -1.53 -1.52", "O2 | -1.18 0.57 -0.35 | 0.00 0.04 -0.03 | 0.00 0.00 | -1.52 -1.53", "O3 | -0.89 2.37 -2.21 | 0.01 0.01 -0.02 | 0.00 0.00 | -1.52 -1.52", "O4 | -0.94 -0.34 2.30 | 0.12 0.15 -0.02 | 0.03 0.00 | -1.52 -1.53", "O5 | 0.91 -2.25 2.33 | 0.09 0.06 -0.02 | 0.02 0.00 | -1.50 -1.51", "O6 | -0.85 -2.24 0.21 | 0.05 0.07 -0.04 | 0.01 0.00 | -1.52 -1.53", "O7 | 1.12 0.42 -2.19 | 0.01 0.02 -0.03 | 0.00 0.00 | -1.53 -1.53", "O8 | 0.96 2.29 -0.34 | 0.01 0.02 -0.02 | 0.00 0.00 | -1.51 -1.51", "O9 | -1.37 -0.39 -2.90 | 0.00 -0.01 0.00 | 0.00 0.00 | -1.29 -1.29", "O10 | -1.81 -3.02 2.70 | 0.12 0.16 -0.02 | 0.73 0.00 | -0.84 -1.30", "In1 | 0.04 -3.51 3.91 | -0.08 0.04 -0.07 | 0.01 0.00 | 1.99 1.99", "In2 | -2.55 -3.76 0.87 | 0.01 0.02 0.17 | 0.00 0.00 | 1.99 1.97", "In3 | -2.57 -1.28 3.83 | 0.00 -0.07 -0.03 | 0.01 0.00 | 1.98 1.97", "In4 | 0.09 1.67 3.83 | -0.02 -0.05 -0.04 | 0.00 0.00 | 1.95 1.96", "O11 | -3.46 -4.84 2.50 | -0.10 -0.12 -0.02 | 0.17 0.00 | -1.23 -1.31", "O12 | -1.20 -2.28 -4.99 | 0.01 0.00 0.00 | 0.00 0.00 | -1.30 -1.30", "In5 | -4.74 -6.33 1.26 | 0.00 0.00 0.01 | 0.01 0.00 | 1.98 1.98"]}, "curves_in_HSE06": {"columns": "x | Q in u½Å | the cell's energy in eV above its own minimum, of Si_In–Si_In(+3) | of Si_In–Si_In(+2). Brackets mark a point that the curve leaves out, as one charge's electrons are changing their state there or before it, and a dash one that wasn't obtained.", "points": ["-1.66 | -5.40 | 2.615 | –", "-1.24 | -4.03 | 1.413 | (4.412)", "-0.83 | -2.69 | 0.609 | (3.212)", "-0.41 | -1.34 | 0.148 | 1.984", "0.00 | 0.00 | 0.000 | 1.004", "0.25 | 0.81 | 0.052 | 0.567", "0.50 | 1.62 | 0.204 | 0.253", "0.75 | 2.44 | 0.443 | 0.063", "1.00 | 3.25 | (0.698) | 0.000", "1.37 | 4.45 | (0.830) | 0.142", "1.76 | 5.72 | (1.262) | 0.604", "2.16 | 7.01 | – | 1.405", "2.57 | 8.34 | – | 2.606"]}, "host_crystal": {"primitive_cell_Å": ["5.0785 5.0785 5.0785", "5.0785 -5.0785 -5.0785", "-5.0785 5.0785 -5.0785"], "supercell_matrix": [[-1, 1, 0], [-1, -1, -2], [-1, -2, -1]], "nearest_image_Å": 14.4, "means_over_directions_in_r²SCAN": {"optical_permittivity": 4.31, "static_permittivity": 10.5, "mean_longitudinal_optical_phonon_meV": 70}, "masses_of_one_band_and_valley_in_HSE06": {"electron": {"density_of_states": 0.22, "harmonic_mean": 0.22}, "hole": {"density_of_states": 5.0, "harmonic_mean": 4.4}}}, "notes_on_the_results": {"notes_with_values_in_HSE06_unless_they_name_another_method": ["The search for starts, in HSE06 or r²SCAN, met a state well under its own lowest Si_In–Si_In(+3), at this charge or another, in which the host had rearranged further or another defect had formed. That state wasn't taken as a start.", "In r²SCAN the level lies outside the gap, so one of the two charges would give up its carrier to a band.", "With no defect, this host traps two holes in HSE06 as an O–O bond, and this level is little deeper than that, if at all. "]}, "run_times": ["HSE06 relaxation and search for lower electronic states in our DFT code, 3 runs (160 atoms): 23 to 39 s each on one H100.", "HSE06 in our DFT code: both charges' relaxations, the points of both curves, and the searches for lower electronic states (160 atoms): 254 s on one H100.", "HSE06 relaxation of the perfect supercell, and band edges in the primitive cell, in our DFT code (160 atoms): 18 s on one H200.", "HSE06 electron–phonon couplings with the band edges in our DFT code (160 atoms): 215 s on one H100.", "DD-r²SCAN in our DFT code: both charges' relaxations, the points of both curves, and the searches for lower electronic states (160 atoms): 341 s on one H100.", "DD-r²SCAN relaxation of the perfect supercell, and band edges in the primitive cell, in our DFT code (160 atoms): 17 s on one H100.", "HISS in our DFT code: both charges' relaxations, the points of both curves, and the searches for lower electronic states (160 atoms): 342 s on one H100.", "HISS relaxation of the perfect supercell, and band edges in the primitive cell, in our DFT code (160 atoms): 38 s on one H200.", "r²SCAN in our DFT code: both charges' relaxations, the points of both curves, and the searches for lower electronic states (160 atoms): 1,085 s on 32 vCPUs (Intel Xeon 6975P-C).", "r²SCAN relaxation of the perfect supercell, and band edges in the primitive cell, in our DFT code (160 atoms): 28 s on 32 vCPUs (AMD EPYC)."]}